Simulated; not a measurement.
{"formula": "Co3C", "space_group": "Pnma", "property": "surface energy and work function", "of": {"face": "(1 0 0)", "termination": "Co, with C at 0.41 Å beneath it as cut"}, "method": {"name": "r²SCAN on a slab", "program": "dft", "known_error": "In our r²SCAN tests on four faces of Fe and Ni, work functions were 0.25 to 1.0 eV too low, and Fe's mean surface energy matched measurement; other magnets' are untested."}, "notes": ["The slab was started in the crystal's magnetic order, and no other was tried at the face.", "The surface stress is rough: in our test on one face of a metal, it went from 0.8 to 1.9 N/m with the mesh and the thickness.", "The moments are sizes, for each element's outermost atoms, however deep those lie. Each is within a sphere whose radius is about 0.4 of its atom's shortest bond, so a change in that bond at the face changes the value by that alone.", "The cut breaks 54.3 Co–Co (2.49 to 2.58 Å) and 20.4 Co–C (1.92 to 1.97 Å) bonds per nm², for the two new faces together.", "The slab is bare and stoichiometric. A learned potential (PET-OMat) chose its cut and starting positions, from which r²SCAN relaxed it. A reconstruction may have been missed, and no other thickness was tried.", "The remaining notes are on the crystal's structure and ground state.", "r²SCAN puts the magnetic metals Cr, Fe and Co too low in energy beside many of their compounds, so one that has been made can seem unstable, most of all where that element is among its competing phases.", "r²SCAN can give a metal moments that are too large, or that the real one lacks, and can choose the wrong order."], "caution": "The crystal's structure or ground state is in some doubt; see the notes after the results.", "values": {"surface_energy_J_per_m2": 2.63, "work_function_eV": 4.51, "tensile_surface_stress_averaged_over_directions_N_per_m": 3.3, "outer_atoms_move_out_from_slab_middle_A": {"Co": -0.16}, "moment_within_spheres_of_topmost_atoms_μB": {"Co": 1.71}, "their_moment_within_spheres_in_the_crystal_μB": {"Co": 1.32}}, "structure": {"cell": {"a": 4.898, "b": 6.645, "c": 4.432}, "sites": [["Co", "4c", 0.0361, 0.25, 0.1594], ["Co", "8d", 0.1822, 0.0695, 0.6657], ["C", "4c", 0.3795, 0.25, 0.9444]], "relaxed_in": "r²SCAN", "starting_structure": "a calculated one from the Materials Project", "slab": {"atoms": 48, "thickness_A": 14.7, "surface_cell": {"a": 4.43, "b": 6.64, "gamma": 90.0}}}, "ground_state": {"method": "r²SCAN", "program": "dft", "energy_above_hull_meV_per_atom": 234, "magnetic_order": "ferromagnetic"}, "notes_on_the_results": {"notes": ["Another cut of this face gives 2.61 J/m².", "The remaining notes are on the crystal's structure and ground state.", "Learned potentials relaxed some other structures of this formula and put them higher, and DFT didn't calculate them, so one may still be lower."]}, "run_times": {"this_property": ["The learned potential PET-OMat, first guess at the structure, which DFT may not use (16 atoms): 11 s on 4 vCPUs (Intel Xeon).", "The learned potential PET-OMat, screening and relaxations of candidate slabs, 3 runs (at most 96 atoms): from 62 s (1 face) to 5.6 min (13 faces) on 16 vCPUs (AMD EPYC), summing to 8.6 min.", "r²SCAN relaxation in a fixed cell (96 atoms, 24 k-points, spin-polarised, cell with vacuum, 6 steps): 4.0 min on 16 vCPUs (Intel Xeon 6975P-C).", "r²SCAN single point (96 atoms, 48 k-points, spin-polarised, cell with vacuum): 13 s on one H100 GPU.", "r²SCAN single point, 2 runs (16 atoms, spin-polarised): 4.4 min (1,560 k-points) and 13 min (1,584 k-points) on 4 vCPUs.", "r²SCAN relaxation in a fixed cell, 3 runs (spin-polarised, cell with vacuum): from 40 s (32 atoms, 72 k-points, 5 steps) to 2.5 min (48 atoms, 54 k-points, 6 steps) on 16 vCPUs (AMD EPYC), summing to 5.1 min.", "r²SCAN single point, 4 runs (spin-polarised): from 44 s (16 atoms, 1,638 k-points) to 2.9 min (48 atoms, 117 k-points, cell with vacuum) on 16 vCPUs (AMD EPYC), summing to 7.7 min.", "Together these used 7.9 vCPU-hours and 13 s of an H100.", "These runs were for 4 cuts of its faces together."]}}